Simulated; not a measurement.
{"formula": "CrFeCo6", "space_group": "P-6m2", "property": "magnetocrystalline anisotropy and orbital moments", "method": {"name": "r²SCAN with spin–orbit coupling, in the projected form, by second variation, summed by tetrahedra, without the spins' canting", "program": "dft", "known_error": "On 20 ferromagnetic metals in our tests, given their measured structures and orders, it had the measured easy direction for 16 and the anisotropy constant within a factor of two for 10, but another order can reverse its sign. r²SCAN has no unique form for spins that can tilt. On 60 random magnets with small cells, in the DFT code but with smearing, older PAW data and coarser k-meshes, the spin–orbit part in its multicollinear form, which we trust less, differed from the projected form's by a median of 21%, and had the other sign for 6."}, "notes": ["The anisotropy field is 2K/M, the magnetic hardness is √(K/μ₀M²), and the bound on the energy product is for a coercivity as large as that field.", "The anisotropy is for 0 K, and includes the dipolar energy. We haven't tested the orbital moments against measurements.", "The remaining notes are on the crystal's structure and ground state.", "r²SCAN puts the magnetic metals Cr, Fe and Co too low in energy beside many of their compounds, so one that has been made can seem unstable, most of all where that element is among its competing phases.", "r²SCAN can give a metal moments that are too large, or that the real one lacks, and can choose the wrong order."], "structure": {"cell": {"a": 5.007, "c": 4.067}, "sites": [["Cr", "1a", 0, 0, 0], ["Fe", "1d", "1/3", "2/3", 0.5], ["Co", "3j", 0.5014, 0.4986, 0], ["Co", "3k", 0.8301, 0.1699, 0.5]], "relaxed_in": "r²SCAN", "starting_structure": "a calculated one from the Alexandria database"}, "values": {"anisotropy_constant_MJ_per_m3": 0.5, "anisotropy_energy_meV_per_magnetic_atom": 0.034, "easy_axis": "c", "direction_is_clear_of_the_k_point_error": true, "anisotropy_field_T": 1.1, "magnetic_hardness_parameter": 0.67, "bound_on_the_energy_product_kJ_per_m3": 280, "spin_magnetisation_T": 1.19, "orbital_moments_μB": {"spins along c": {"Cr": -0.005, "Fe": 0.065, "Co1": 0.086, "Co2": 0.083}, "spins along a": {"Cr": -0.007, "Fe": 0.063, "Co1": 0.082, "Co2": 0.08}}}, "ground_state": {"method": "r²SCAN", "program": "dft", "energy_above_hull_meV_per_atom": 173, "magnetic_order": "ferrimagnetic"}, "notes_on_the_results": {"notes": ["In the calculated order, spins are parallel out to 2.48 Å, and opposed in all of the Co1–Cr pairs at 2.50 Å and in none of the Co2–Fe pairs at 2.50 Å. An element's sites are numbered as they come in the structure. The real crystal's pattern can be another.", "Spin–orbit coupling is added to the collinear state by second variation. In r²SCAN the spin moments within atomic spheres are Cr −2.89, Fe 2.91, Co1 1.65, Co2 1.72 μB. The magnetic atoms are taken to be those of Cr, Fe, Co1 and Co2.", "The easy axis is c. Spins at right angles to it, along a, cost 0.0344 meV per magnetic atom more, so K = 0.50 MJ/m³, to within about 0.08 from the k-points and how they are summed.", "In meV per magnetic atom, the energy along a less that along c is made of +0.0211 from spin–orbit coupling in second variation with smearing, +0.0114 from removing the smearing and +0.0019 from the dipolar fields between the atoms (without a sample's shape). Half the change in each element's spin–orbit energy is Cr −0.0043, Fe +0.0022, Co +0.0225. That splits what two elements cause together equally between them, and would add up to the first part if second order were exact. The shares leave out what removing the smearing adds, so they are at best a rough guide to which element causes the anisotropy.", "Orbital moments are means over a site's atoms, projected on orthogonalised (Löwdin) atomic orbitals, in second variation, and positive where parallel to the atom's spin.", "The dipolar part is summed over the spin density of the run without spin–orbit coupling. It leaves out each atom's field on itself, taking an atom to be all the points that lie nearest to it. With touching spheres as the atoms, it would be +0.0020 meV per magnetic atom, in place of +0.0019.", "In its projected form, r²SCAN sees the spin density only along the direction that is being tested, so a tilt of the spins away from that direction has no exchange field. Symmetry lets the spins cant when they lie along some of these directions. The projected form leaves out the energy of that canting, which can exceed the whole anisotropy, and reverse its sign.", "The finest k-mesh has 15,552 points. The directions' energies are summed on it by tetrahedra, which have no smearing but converge more slowly with the k-mesh. The density, the spin and orbital moments and the elements' shares have a Gaussian smearing of 0.1 eV. The PAW data and the cutoff, of 561 eV, are the defaults of the DFT code."]}, "run_times": {"this_property": ["r²SCAN single point (8 atoms, 576 k-points, spin-polarised): 56 s on 4 vCPUs (Intel Xeon).", "NumPy and SciPy, dipolar sum over the spin density: 7 s on 4 vCPUs (Intel Xeon).", "r²SCAN single point with force-theorem magnetic anisotropy, continued from the converged state, 2 runs (8 atoms, 576 k-points, spin-polarised): 8.7 min (4,608-point k-mesh for the non-self-consistent bands) and 16 min (15,552-point k-mesh for the non-self-consistent bands) on 4 vCPUs (Intel Xeon).", "Together these used 1.7 vCPU-hours."]}}